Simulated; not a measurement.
{"formula": "Sc2Ag4In", "space_group": "R-3m", "property": "relaxed structure and formation energy", "method": {"name": "r²SCAN", "program": "dft", "known_error": "On alloys and other crystals with few anions or none in our tests, it missed measured formation enthalpies by 0.05 eV per atom and volumes by 1.5% on average. Its competing phases and elements may have used any of our builds. Put on one zero, their energies agreed within 0.13 meV per atom in nine of ten, but about one magnetic run in fifty ended in another state."}, "notes": ["A learned potential took the relaxation's first steps, and DFT finished it. No distortion of lower symmetry was looked for, except any that an order of spins or orbitals brings, so the crystal may be unstable against one.", "The hull is built from a list of measured and predicted phases of these elements, in the same method. Most of those were relaxed by a learned potential and then loosely by DFT, which in a few left the potential's cell as it was.", "In our tests the cohesive energies of 22 transition metals missed by 0.4 eV per atom on average, and a compound carries its elements' errors in proportion.", "The states at the Fermi level are averaged over about 0.1 eV.", "A label such as Ag1 counts that element's sites, in the structure's order.", "The formation energy is relative to hcp Sc (ferromagnetic in r²SCAN, unlike the real metal; the moments lower that metal by about 40 meV per Sc atom), fcc Ag and tetragonal In.", "Our list of phases has no other structure of this formula, so none was compared."], "values": {"formation_energy_eV_per_atom": -0.241, "energy_above_hull_meV_per_atom": 77, "cohesive_energy_eV_per_atom": 3.37, "band_gap_eV": 0.0, "states_at_fermi_level_per_eV_per_atom": 0.45, "unenhanced_sommerfeld_coefficient_mJ_per_K2_per_mol_of_atoms": 1.06, "density_g_per_cm3": 7.84, "volume_Å3_per_atom": 19.25, "magnetic_order": "none", "dimensions_of_bonding": 3, "is_polar": false, "nearest_neighbours_Å": {"Ag–Ag": 2.82, "Sc–Ag": 2.83, "Ag–In": 2.85}, "neighbours": {"Sc": "8 Ag at 2.83 to 3.27 Å, 3 In at 2.98 Å and 3 Sc at 3.54 Å", "Ag1": "4 Sc (1 at 2.83 and 3 at 3.27 Å), 1 In at 2.85 Å and 6 Ag (3 at 2.89 and 3 at 2.97 Å)", "Ag2": "4 Ag (1 at 2.82 and 3 at 2.89 Å), 4 Sc (3 at 2.90 and 1 at 3.10 Å) and 3 In at 3.40 Å [3 more Ag at 3.38 Å]", "In": "8 Ag (2 at 2.85 and 6 at 3.40 Å) and 6 Sc at 2.98 Å"}, "lowest_mixture_of_other_formulas": [{"formula": "ScAg2In", "space_group": "Fm-3m", "share_of_atoms": 0.571, "formation_energy_eV_per_atom": -0.337, "structure_is_from": "the Materials Project"}, {"formula": "ScAg2", "space_group": "I4/mmm", "share_of_atoms": 0.429, "formation_energy_eV_per_atom": -0.292, "structure_is_from": "the Materials Project"}], "energy_above_that_mixture_meV_per_atom": 77}, "structure": {"cell": {"a": 4.785, "c": 20.387}, "sites": [["Sc", "6c", 0, 0, 0.279], ["Ag", "6c", 0, 0, 0.14], ["Ag", "6c", 0, 0, 0.4309], ["In", "3a", 0, 0, 0]], "relaxed_in": "r²SCAN", "before_relaxation": {"source": "a calculated one from the Alexandria database", "space_group": "R-3m", "cell": {"a": 4.827, "c": 20.523}, "sites": [["Sc", "6c", 0, 0, 0.2793], ["Ag", "6c", 0, 0, 0.1398], ["Ag", "6c", 0, 0, 0.4296], ["In", "3a", 0, 0, 0]]}}, "notes_on_the_results": {"notes": ["No lower state came from starting with parallel or opposed spins."]}, "run_times": {"relaxation_and_ground_state": ["The learned potential PET-MAD, first guess at the structure, which DFT may not use (7 atoms): 13 s on 4 vCPUs (AMD EPYC).", "r²SCAN single point, 9 runs: from 11 s (7 atoms, 256 k-points, light settings) to 35 s (14 atoms, 128 k-points, spin-polarised, light settings) on 4 vCPUs (Intel Xeon), summing to 2.9 min.", "r²SCAN single point, 2 runs (14 atoms, 128 k-points, spin-polarised, light settings): 14 to 16 s each on 16 vCPUs.", "r²SCAN relaxation (7 atoms, 320 k-points, 5 steps): 19 s on 4 vCPUs (Intel Xeon).", "r²SCAN single point with band energies (7 atoms, 320 k-points, bands at 168 k-points): 30 s on 4 vCPUs (Intel Xeon).", "Together these used 24 vCPU-minutes."]}}